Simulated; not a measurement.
{"material": "I4₁md TaP(001) on Pm-3m LaSn₃(100)", "family": "joints between two conductors", "design": {"substrate": "LaSn3", "film": "TaP", "fit": 1}, "method": "One abrupt interface between two stoichiometric slabs in vacuum, at 0 K, with the film strained to the substrate. Indices are on the axes of each space group's standard setting. Each crystal was relaxed beforehand in r²SCAN+rVV10 in VASP. The learned potential PET-MAD ranked its faces and endings, and with D3 chose the arrangement, and but for magnetic metals and some other magnets set the film's thinning and inner displacements and each slab's far face, which DFT holds as they are. On earlier builds of our DFT code (PAW, 480 eV, dipole correction), r²SCAN+rVV10 first relaxed up to 6 Å on each side of the interface, and the same atoms of each slab alone, for up to three pairs of endings. The reported pair is the one that then had the highest work of separation less the cost of its two cuts, which is the potential's less what the bare slabs gain in DFT. The (001) of TaP is cut with its metal outermost. Wherever its bare slab's outer plane isn't yet wholly of P, the method starts that slab again with its outer bilayer slid and turned over, so that each Ta lies over an atom of P in the next bilayer, and each P over one of Ta. The film is then joined to the substrate again. PET-MAD, with D3, tries 48 placings of the two relaxed slabs as rigid bodies, and r²SCAN+rVV10 relaxes the best. That cell ends 0.11 J/m² above the first, so the first is reported. In the reported joined cell, TaP's outer plane is still wholly of Ta. The other bare slab is the search's own, and may not be its lowest.", "check_against_measurements": {"summary": "The works were compared with published values for 30 pairs. The 6 pairs of solid elements, whose values rest on estimated surface energies, were 0.27 J/m² off (root mean square), but the 24 of a metal on a carbide, nitride or boride, mostly measured as liquid drops and then raised by 28% (the median by which the solid metals' calculated surface energies exceed their liquids' measured surface tensions), were 1.3 J/m² too high on average, and their differences hardly beat predicting none (1.15 against 1.26 J/m²). The work functions of 41 faces, nearly all of elements, were 0.31 eV off, and 0.11 eV too low on average. Works between other compounds, and the distance, are unchecked. About a fifth of the library was added after this comparison: most of its magnets, ordered alloys and semimetals, every crystal of over 24 atoms, and those with Pr, Nd or a noble gas.", "properties": {"work of separation": {"bar": "missed, with an error in a change of 1.18 J/m², against a bar of 0.45 and 1.44 for predicting no change", "least_change_taken_as_resolved": "1.45 J/m²"}, "contact potential": {"bar": "missed, with an error in a change of 0.41 eV, against a bar of 0.30 and 0.82 for predicting no change", "least_change_taken_as_resolved": "0.45 eV"}}}, "warnings": ["Nothing tests how far the two crystals would react in time, or whether this interface could be grown. Other faces, endings or oxygen contents can give very different values."], "caution": "Some of these results are doubtful; see the notes after them.", "substrate": {"formula": "LaSn3", "space_group": "Pm-3m", "lattice_lengths_A": [4.781, 4.781, 4.781], "face": "(100)", "cells_in_the_ending": 1, "outer_planes_before_relaxing": "LaSn, Sn₂ at 2.4 Å", "on_the_relaxed_bare_face": "each element's outermost atom lies at a depth of 0.0 Å for Sn and 0.2 Å for La", "bare_work_function_eV": 3.33}, "film": {"formula": "TaP", "space_group": "I4_1md", "lattice_lengths_A": [3.318, 3.318, 11.35], "face": "(001)", "cells_in_the_ending": 1, "outer_planes_before_relaxing": "Ta, P at 0.9 Å, Ta at 2.8 Å", "on_the_relaxed_bare_face": "each element's outermost atom lies at a depth of 0.0 Å for P and 0.9 Å for Ta", "note": "The lattice lengths are the unstrained crystal's, and the bare levels the strained film's.", "bare_work_function_eV": 4.46}, "fit": "2 cells of TaP(001) on 1 of LaSn₃(100), with [110] along [010], in 22.9 Å² and 32 atoms; the film is strained by +1.9% and +1.9% in the plane and −1.5% along its normal", "values": {"work_of_separation_J_per_m2": 1.79, "shortest_distance_across_A": null, "contact_potential_eV": 1.13}, "standard_errors": {"work_of_separation_J_per_m2": 0.11, "shortest_distance_across_A": null, "contact_potential_eV": 0.59}, "definitions": {"work_of_separation_J_per_m2": "The energy to part the interface into two relaxed slabs, with the film still strained.", "shortest_distance_across_A": "The shortest distance between an atom of the substrate and one of the film.", "contact_potential_eV": "The film's work function less the substrate's, on the bare faces that join.", "standard_errors": "Rough allowances for tied endings, a field in a slab, charge in r²SCAN's bands or a semimetal's gap on the k-mesh. They aren't statistical, and leave out the method's own error."}, "search": ["the learned potential PET-MAD, with D3's dispersion, relaxed 32 placings of 2 pairs of endings, and has a work of separation of 3.49 J/m² for this one, against its own bare slabs", "LaSn₃ ends, before relaxing and in one cell of its face, in LaSn, Sn₂ at 2.4 Å", "TaP ends, before relaxing and in one cell of its face, in Ta, P at 0.9 Å, Ta at 2.8 Å"], "other_endings": ["ranked 0.20 J/m² behind, before the first pair was started again, was the pair with LaSn₃ ending in Sn₂, LaSn at 2.4 Å", "only the first pair of endings was started again, so the others' values aren't given", "another pair of endings tied with the first, in that ranking or in the potential's alone"], "bonding": null, "structure": {"cell_A": [[4.781, 0.0, 0.0], [0.0, 4.781, 0.0], [0.0, 0.0, 40.32]], "symbols": "Sn Sn La Sn Sn Sn La Sn Sn Sn La Sn P Ta P Ta P Ta P Ta P Ta P Ta P Ta P Ta P Ta P Ta", "substrate_atoms": 12, "positions_from_the_learned_potential_A": [[4.77, 2.4, 6.92], [2.39, 4.75, 6.92], [4.78, 0.0, 9.54], [2.39, 2.39, 9.04], [0.0, 2.39, 11.79], [2.39, 0.0, 11.79], [0.0, 0.0, 14.18], [2.39, 2.39, 14.18], [0.0, 2.39, 16.51], [2.39, 4.78, 16.51], [4.78, 0.01, 18.84], [2.39, 2.4, 19.46], [2.39, 2.4, 33.4], [2.4, 0.01, 32.53], [3.59, 3.6, 30.6], [1.2, 3.6, 29.66], [2.39, 0.01, 27.8], [2.39, 2.41, 26.88], [1.2, 3.59, 25.01], [3.6, 3.61, 24.11], [2.39, 2.41, 22.3], [2.39, 0.02, 21.43], [0.0, 0.01, 33.4], [0.0, 2.4, 32.53], [1.2, 1.21, 30.6], [3.59, 1.21, 29.66], [0.0, 2.4, 27.8], [4.78, 0.02, 26.88], [3.58, 1.21, 25.01], [1.18, 1.19, 24.11], [4.78, 0.01, 22.15], [0.0, 2.41, 21.43]], "relaxed_positions_A": [[4.77, 2.4, 6.92], [2.39, 4.75, 6.92], [4.78, 0.0, 9.54], [2.39, 2.39, 9.04], [0.0, 2.39, 11.79], [2.39, 0.0, 11.79], [0.0, 0.0, 14.18], [2.39, 2.39, 14.18], [-0.01, 2.39, 16.57], [2.39, 4.77, 16.57], [4.78, 0.0, 18.9], [2.39, 2.4, 19.55], [2.39, 2.39, 33.52], [2.39, 0.0, 32.65], [3.59, 3.59, 30.72], [1.2, 3.59, 29.78], [2.39, 0.01, 27.92], [2.39, 2.4, 27.0], [1.2, 3.59, 25.13], [3.6, 3.61, 24.22], [2.39, 2.4, 22.38], [2.39, 0.01, 21.5], [0.0, 0.0, 33.52], [0.0, 2.39, 32.65], [1.2, 1.2, 30.72], [3.59, 1.2, 29.78], [0.0, 2.4, 27.92], [4.78, 0.01, 27.0], [3.58, 1.21, 25.13], [1.18, 1.19, 24.22], [4.78, 0.01, 22.3], [-0.0, 2.4, 21.5]], "largest_force_eV_per_A": 0.029}, "notes_on_the_results": {"warnings": ["TaP has few states at its Fermi level, which its faces, strain or doping can therefore move, and it's calculated without spin–orbit coupling.", "Alone, the slab of TaP has rearranged, moving an atom of Ta by 2.0 Å. Its bare levels are that slab's, and the work is measured against it.", "The new slab is one more start, and not a search of the face's reconstructions, and the second joined cell is one more placing. A lower joined cell would have a higher work, and could have another line-up and dipole. The comparison with measurements had each search's own bare slabs and joined cell, so it doesn't test a work that is found this way.", "The pairs of endings were ranked before this one was started again, and another could come first if it were too. The standard errors don't allow for that.", "The two joined cells are within 0.15 J/m² of each other, so either may form."], "why_null": "Values of shortest_distance_across_A and bonding that aren't known to be sound are left out."}, "run_times": ["structure search with the learned potential PET-MAD and D3 (32 atoms): 137 s on 16 vCPUs (Intel Xeon).", "r²SCAN+rVV10 relaxation of a slab in our DFT code, 5 runs (12 to 32 atoms): 33 to 97 s each on 16 vCPUs (AMD EPYC).", "r²SCAN+rVV10 single point of a slab in our DFT code, 5 runs (12 to 32 atoms): 37 to 159 s each on 16 vCPUs (AMD EPYC).", "r²SCAN+rVV10 single point of a slab in our DFT code, 2 runs (32 atoms): 63 to 72 s each on 16 vCPUs (AMD EPYC).", "r²SCAN+rVV10 single point of a slab in our DFT code, 3 runs (12 to 20 atoms): 46 to 80 s each on 8 vCPUs (AMD EPYC, Intel Xeon).", "r²SCAN+rVV10 relaxation of a slab in our DFT code, 2 runs (20 to 32 atoms): 44 to 64 s each on 8 vCPUs (AMD EPYC).", "search of a film's placings with the learned potential PET-MAD and D3 (32 atoms): 38 s on 16 vCPUs (Intel Xeon)."]}